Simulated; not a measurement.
{"formula": "LiMn3S6", "space_group": "C2/m", "property": "relaxed structure and formation energy", "method": {"name": "r²SCAN", "program": "dft", "known_error": "On magnetic metals in our tests, it missed measured formation enthalpies by 0.08 eV per atom and volumes by 2% on average. Its competing phases and elements may have used any of our builds. Put on one zero, their energies agreed within 0.13 meV per atom in nine of ten, but about one magnetic run in fifty ended in another state."}, "notes": ["A learned potential took the relaxation's first steps, and DFT finished it. No distortion of lower symmetry was looked for, except any that an order of spins or orbitals brings, so the crystal may be unstable against one.", "The hull is built from a list of measured and predicted phases of these elements, in the same method. Most of those were relaxed by a learned potential and then loosely by DFT, which in a few left the potential's cell as it was.", "In our tests the cohesive energies of 22 transition metals missed by 0.4 eV per atom on average, and a compound carries its elements' errors in proportion.", "A label such as Mn1 counts that element's sites, in the structure's order.", "The formation energy is relative to bcc Li, antiferromagnetic δ-Mn (lower in r²SCAN than its usual form) and orthorhombic S₈.", "r²SCAN can give a metal moments that are too large, or that the real one lacks, and can choose the wrong order."], "caution": "Some of these results are doubtful; see the notes after them.", "structure": {"cell": {"a": 6.006, "b": 10.175, "c": 6.508, "beta": 108.87}, "sites": [["Li", "2a", 0, 0, 0], ["Mn", "2d", 0, 0.5, 0.5], ["Mn", "4h", 0, 0.1648, 0.5], ["S", "4i", 0.2192, 0, 0.7249], ["S", "8j", 0.2433, 0.3326, 0.709]], "relaxed_in": "r²SCAN", "before_relaxation": {"source": "a calculated one, made by putting other elements into a structure from the Materials Project or the Crystallography Open Database and relaxing it with the learned potential PET-OMat", "space_group": "C2/m", "cell": {"a": 5.786, "b": 10.053, "c": 6.475, "beta": 107.91}, "sites": [["Li", "2a", 0, 0, 0], ["Mn", "2d", 0, 0.5, 0.5], ["Mn", "4h", 0, 0.166, 0.5], ["S", "4i", 0.2381, 0, 0.7127], ["S", "8j", 0.2413, 0.334, 0.7143]]}}, "values": {"formation_energy_eV_per_atom": -0.92, "energy_above_hull_meV_per_atom": 16, "cohesive_energy_eV_per_atom": 3.82, "band_gap_eV": 0.0, "states_at_fermi_level_per_eV_per_atom": 0.04, "unenhanced_sommerfeld_coefficient_mJ_per_K2_per_mol_of_atoms": 0.09, "density_g_per_cm3": 3.21, "volume_Å3_per_atom": 18.82, "magnetic_order": "ferromagnetic", "kind_of_order_is_decided_in_this_method": true, "net_moment_μB_per_formula_unit": 10.0, "dimensions_of_bonding": 3, "is_polar": false, "nearest_neighbours_Å": {"Mn–S": 2.33, "Li–S": 2.54}, "neighbours": {"Li": "6 S (2 at 2.54 and 4 at 2.64 Å) [LiS₆ octahedron, angles 79 to 101°]", "Mn1": "6 S (4 at 2.37 and 2 at 2.57 Å) [MnS₆ octahedron, angles 86 to 94°]", "Mn2": "6 S (2 at 2.33, 2 at 2.36 and 2 at 2.37 Å) [MnS₆ octahedron, angles 86 to 93°]", "S1": "3 Mn (2 at 2.33 and 1 at 2.57 Å) and 1 Li at 2.54 Å", "S2": "3 Mn (1 at 2.36 and 2 at 2.37 Å) and 1 Li at 2.64 Å"}, "shortest_distances_of_other_pairs_Å": {"Mn–Mn": 3.35, "Li–Mn": 3.64}, "lowest_mixture_of_other_formulas": [{"formula": "MnS2", "space_group": "P-3m1", "share_of_atoms": 0.6, "formation_energy_eV_per_atom": -0.782, "structure_is_by_analogy": true}, {"formula": "LiMnS2", "space_group": "Pnnm", "share_of_atoms": 0.4, "formation_energy_eV_per_atom": -1.166, "structure_is_from": "our own calculations"}], "energy_above_that_mixture_meV_per_atom": 16}, "notes_on_the_results": {"notes": ["The states at the Fermi level are averaged over about 0.1 eV. Its bands overlap so little that this average may be what gives it most of them, so they and the Sommerfeld coefficient are only rough.", "Through its 6 S, Li shares edges with 6 Mn, and corners with 6 Mn. Through its 6 S, each Mn shares edges with 2 Li and 6 Mn, and corners with 2 Li.", "Another structure of this formula, one from Alexandria in space group P-3m1, lies 14 meV per atom above the crystal.", "Any gap is under 0.05 eV, as the valence and conduction bands touch or nearly do.", "Its bands, in r²SCAN, touch or overlap only slightly, and that functional can close a real gap."]}, "run_times": {"relaxation_and_ground_state": ["The learned potential PET-OMat, first guess at the structure, which DFT may not use (10 atoms): 7 s on 4 vCPUs (AMD EPYC).", "r²SCAN single point, 13 runs (spin-polarised): from 11 s (10 atoms, 63 k-points, light settings) to 22 s (10 atoms, 4×4×4 k-mesh) on 4 vCPUs (Intel Xeon), summing to 3.1 min.", "r²SCAN single point, 12 runs (spin-polarised): from 5 s (20 atoms, 32 k-points, light settings) to 42 s (40 atoms, 60 k-points) on 16 vCPUs, summing to 2.9 min.", "r²SCAN relaxation, 5 runs (spin-polarised): from 7 s (10 atoms, 100 k-points, 7 steps) to 22 s (40 atoms, 30 k-points, 7 steps) on 16 vCPUs (AMD EPYC), summing to 72 s.", "r²SCAN single point with band energies, 5 runs (10 atoms, 240 k-points, spin-polarised): from 6 s (bands at 25 k-points) to 17 s (bands at 20 k-points) on 16 vCPUs, summing to 62 s.", "Together these used 95 vCPU-minutes."]}}